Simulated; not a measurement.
{"formula": "Zn2InPN4", "space_group": "Pmn2_1", "property": "Seebeck coefficient against doping and temperature", "of": {"carriers": "electrons"}, "method": {"name": "Boltzmann equation at a constant relaxation time, on r²SCAN's bands with spin–orbit coupling", "program": "The DFT code and BoltzTraP2 26.3.1"}, "notes": ["BoltzTraP2 interpolated the bands from 188 k-points that symmetry leaves distinct, and misses further points near the edges by about 1 meV.", "Each mass is that of one parabolic band with as many electrons and the same conductivity or Seebeck coefficient.", "The values without an axis are for grains of all orientations side by side.", "While one sign of carrier conducts, the coefficient depends on how the relaxation time changes with energy, and not on its length. The second set of values has scattering in proportion to the density of states, which in doped crystals missed measurements by more, nearly always falling short, and sometimes had the wrong sign.", "The highest power factor is sought among the dopings of 10¹⁷ to 10²¹ per cm³ that give the coefficient the carriers' own sign, and leave the Fermi level within 0.5 eV of the gap.", "Doping only moves the Fermi level in the static crystal's bands, which is crude at 10²¹ per cm³. Phonon drag and polarons are left out, and whether the crystal can be so doped or so heated isn't calculated.", "The remaining notes are on the crystal's structure and ground state.", "The gap in r²SCAN is typically 20 to 30% too narrow, by our tests."], "caution": "Some of these results are doubtful; see the notes after them.", "values": {"net_doping_per_cm3": [1e+18, 1e+19, 1e+20, 1e+21], "seebeck_coefficient_microvolt_per_K": {"300 K": [-324, -145, -40, null], "600 K": [-415, -224, -78, null], "900 K": [-471, -276, -112, null]}, "seebeck_coefficient_with_scattering_by_density_of_states_microvolt_per_K": {"300 K": [-274, -105, -19, null], "600 K": [-362, -175, -42, null], "900 K": [-414, -222, -65, null]}, "seebeck_coefficient_by_axis_microvolt_per_K": {"a": {"300 K": [-325, -145, -41, null], "600 K": [-417, -226, -79, null], "900 K": [-473, -278, -114, null]}, "b": {"300 K": [-324, -144, -39, null], "600 K": [-415, -224, -77, null], "900 K": [-470, -275, -110, null]}, "c": {"300 K": [-324, -144, -39, null], "600 K": [-415, -224, -77, null], "900 K": [-469, -275, -110, null]}}, "conductivity_over_relaxation_time_1e18_per_ohm_m_s": {"300 K": [0.1, 1.0, 8.6, null], "600 K": [0.097, 0.95, 8.4, null], "900 K": [0.092, 0.91, 8.2, null]}, "conductivity_over_relaxation_time_by_axis_1e18_per_ohm_m_s": {"a": {"300 K": [0.12, 1.1, 9.9, null], "600 K": [0.11, 1.1, 9.8, null], "900 K": [0.1, 1.0, 9.5, null]}, "b": {"300 K": [0.09, 0.88, 7.5, null], "600 K": [0.085, 0.83, 7.3, null], "900 K": [0.08, 0.79, 7.0, null]}, "c": {"300 K": [0.1, 0.99, 8.4, null], "600 K": [0.096, 0.94, 8.2, null], "900 K": [0.09, 0.89, 8.0, null]}}, "fermi_level_above_the_conduction_band_bottom_eV": {"300 K": [-0.03, 0.05, 0.27, null], "600 K": [-0.12, 0.02, 0.25, null], "900 K": [-0.23, -0.04, 0.24, null]}, "conductivity_mass_in_electron_masses": {"300 K": [0.28, 0.28, 0.33, null], "600 K": [0.29, 0.3, 0.33, null], "900 K": [0.31, 0.31, 0.34, null]}, "seebeck_mass_in_electron_masses": {"300 K": [0.27, 0.27, 0.29, null], "600 K": [0.27, 0.27, 0.29, null], "900 K": [0.28, 0.28, 0.3, null]}, "highest_power_factor_over_relaxation_time_1e10_W_per_m_K2_s": {"300 K": 2.1, "600 K": 5.8, "900 K": 10}, "doping_at_that_power_factor_per_cm3": {"300 K": 1e+19, "600 K": 3e+19, "900 K": 7e+19}, "seebeck_coefficient_at_that_power_factor_microvolt_per_K": {"300 K": -132, "600 K": -136, "900 K": -134}, "gap_of_these_bands_eV": 1.85}, "structure": {"cell": {"a": 6.389, "b": 5.513, "c": 5.226}, "sites": [["Zn", "4b", 0.2477, 0.1694, 0], ["In", "2a", 0, 0.3476, 0.4986], ["P", "2a", 0, 0.6806, 0.0015], ["N", "2a", 0, 0.3912, 0.9101], ["N", "2a", 0, 0.6958, 0.3169], ["N", "4b", 0.2095, 0.8222, 0.8866]], "relaxed_in": "r²SCAN", "starting_structure": "a calculated one from the Alexandria database"}, "ground_state": {"method": "r²SCAN", "program": "dft", "energy_above_hull_meV_per_atom": 0, "magnetic_order": "none"}, "notes_on_the_results": {"notes": ["The bands have a gap of 1.85 eV, against a gap of 1.85 eV without spin–orbit coupling.", "Within 0.3 eV of their bottom, the conduction bands have minima at Γ (one valley).", "A null Seebeck coefficient at one doping is where the Fermi level would lie over 0.5 eV beyond the gap, which wasn't calculated."], "on_the_method": {"known_error": "In our only tests with gaps over 1 eV in r²SCAN, on three oxides and TiCoSb, whose gaps reach 2.2 eV, it fell short of all 14 measured coefficients, typically by a third."}}, "run_times": {"this_property": ["r²SCAN+SOC single point with band energies, 3 runs (16 atoms, 48 k-points): from 28 s (bands at 45 k-points) to 49 s (bands at 101 k-points) on 16 vCPUs (AMD EPYC), summing to 2.0 min.", "BoltzTraP2, band interpolation and Boltzmann transport (16 atoms, 14 bands, 188 irreducible k-points): 4 s on 4 vCPUs (AMD EPYC).", "BoltzTraP2, band interpolation and search for valleys (16 atoms, 14 bands, 188 irreducible k-points): 2 s on 4 vCPUs (AMD EPYC).", "Together these used 32 vCPU-minutes."]}}